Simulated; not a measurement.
{"formula": "ThNiIn", "space_group": "P-62m", "property": "surface energy and work function", "of": {"face": "(1 1 -2 1)", "terminations": ["NiIn, with Th at 0.47 Å beneath it as cut", "2 Ni, with 2 Th at 0.22 Å beneath it as cut"]}, "method": {"name": "r²SCAN on a slab", "program": "dft", "known_error": "In our r²SCAN tests, work functions were 0.2 eV too low on average and up to 0.7 (37 faces of 16 crystals), and five elements' mean surface energies within 21% of measurement; compounds' are untested."}, "notes": ["The slab has no spin, so any moment that Ni would take up at the face is left out.", "The surface stress is rough: in our test on one face of a metal, it went from 0.8 to 1.9 N/m with the mesh and the thickness.", "The cut breaks 12.8 Th–In (3.24 to 3.38 Å), 10.0 Th–Ni (3.02 to 3.06 Å), 7.1 Ni–In (2.73 to 2.83 Å), 5.7 Th–Th (3.81 Å) and 2.8 In–In (3.07 Å) bonds per nm², for the two new faces together.", "The slab's two sides differ, so its energy and stress are their means, and any pair of numbers is in the order of the terminations.", "The slab is bare and stoichiometric. A learned potential (PET-OMat) chose its cut and starting positions, from which r²SCAN relaxed it, with its middle held. A reconstruction may have been missed, and no other thickness was tried.", "The values leave out spin–orbit coupling."], "structure": {"cell": {"a": 7.325, "c": 4.15}, "sites": [["Th", "3f", 0.4182, 0, 0], ["Ni", "1a", 0, 0, 0], ["Ni", "2d", "1/3", "2/3", 0.5], ["In", "3g", 0.7577, 0, 0.5]], "relaxed_in": "r²SCAN", "starting_structure": "a calculated one from the Materials Project", "slab": {"atoms": 36, "thickness_A": 11.0, "surface_cell": {"a": 8.42, "b": 8.42, "gamma": 97.8}}}, "values": {"mean_surface_energy_J_per_m2": 1.24, "work_function_eV": [3.91, 3.33], "mean_tensile_surface_stress_averaged_over_directions_N_per_m": 1.6, "outer_atoms_move_out_from_slab_middle_A": [{"In": 0.04, "Ni": -0.29}, {"Ni": -0.43}]}, "ground_state": {"method": "r²SCAN", "program": "dft", "energy_above_hull_meV_per_atom": 0, "magnetic_order": "none"}, "run_times": {"this_property": ["The learned potential PET-OMat, first guess at the structure, which DFT may not use (9 atoms): 8 s on 4 vCPUs (Intel Xeon).", "The learned potential PET-OMat, screening and relaxations of candidate slabs, 3 runs (at most 112 atoms): from 28 s (1 face) to 3.3 min (11 faces) on 16 vCPUs (AMD EPYC), summing to 4.4 min.", "r²SCAN relaxation in a fixed cell, 4 runs (cell with vacuum): from 40 s (18 atoms, 45 k-points, 6 steps) to 86 s (36 atoms, 25 k-points, 5 steps) on 16 vCPUs (AMD EPYC), summing to 4.1 min.", "r²SCAN single point, 5 runs: from 29 s (27 atoms, 64 k-points, cell with vacuum) to 92 s (36 atoms, 56 k-points, cell with vacuum) on 16 vCPUs (AMD EPYC), summing to 5.4 min.", "r²SCAN single point, 3 runs (9 atoms): from 41 s (1,024 k-points) to 2.7 min (1,176 k-points) on 4 vCPUs (AMD EPYC), summing to 5.6 min.", "Together these used 4.1 vCPU-hours.", "These runs were for 4 cuts of its faces together."]}}